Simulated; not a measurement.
{"fragment": "NiCp2", "formula": "NiC10H10", "covered_by": "H*, 4 in the cell, or 2.6 a nm²", "abbreviations": {"Cp": "cyclopentadienyl, C5H5"}, "face": "NiSi(111)", "about": "Part of a network of reactions for the thermal atomic layer deposition of NiSi on itself. The slab was cut from the crystal at rev-vdW-DF2's lattice (a = 5.156, b = 3.364, c = 5.600 Å), and is 8.2 Å thick, with its lowest 57% of atoms held and Ni and Si outermost. In rev-vdW-DF2 it had the lowest surface energy, by only 1 to 3%, of 39 endings of 9 low-index faces that aren't polar, each in its smallest cell, at chemical potentials midway between those of the film's equilibria with its two neighbouring solids. In rev-vdW-DF2's tests of this slab with Cl, CO and an adatom, a finer k-mesh than the energies' moved an energy of adsorption by up to 0.01 eV (0.8%), a wider cell (where the site was the same) by 0.009 eV (0.7%), and more held layers by 0.03 eV (2.3%), where the percentages are of those energies' mean size.", "method": "Plane-wave PAW DFT in our DFT code. rev-vdW-DF2 made the structures and vibrations, from starts that learned potentials proposed, and r²SCAN+rVV10, optB88-vdW and RPBE are single points on those structures. optB88-vdW is close kin to rev-vdW-DF2, so their agreement shows little. RPBE has no dispersion, so it binds large fragments too weakly, to the slab and to each other. A star marks what is adsorbed. Energies are electronic, with no zero-point energy unless they say so. PET-MAD ran with D3 dispersion. The slab is Ni56Si64, with its lowest 68 atoms held, in a cell of 1.54 nm² by 27.5 Å, with a dipole correction. Its k-mesh is 2×2 shifted for structures and 3×3 shifted for energies, which are extrapolated from a Gaussian smearing of 0.2 eV. Each energy had a search for lower electronic states. rev-vdW-DF2's also tested for a magnet, and the other methods have spin only where it found one. In a bond or a structure the slab's atoms are marked (s) and the layer's (l), and z is from the slab's highest atom under the layer alone. Atoms count as bonded within 1.22 times the sum of their covalent radii plus 0.1 Å, and hollows of different stacking aren't told apart. Wavenumbers are with the slab held still, so by the reduced mass the stretch of a bond to one of its atoms is too low, by up to about half where that atom is much the lighter. The layer is held still too, so the stretch of a heavy atom's bond to one of its light atoms can be several times too low. The layer's copies are spectators, and whatever the equation names is added to them. Every structure has that same count, which stay whole on the slab but are arranged anew, and its energy is taken against the layer alone, as its own search arranged it, which needn't be the lowest way. What is added can squeeze the spectators into the rest of a small cell, which can cost more than on a wide face at this coverage. Only a metal atom that is added, bare or in a complex, may bond to spectators, and not if one of its ligands is their like. Any other bond to one counts as another species, and so as another step. Whether such a layer would form, or last at a process's temperature, isn't tested here.", "the_layer_alone_in_rev-vdW-DF2": {"copies_by_their_bonds": {"H to 1 Si": 4}}, "known_errors": ["Against 9 binding energies of H, O and small molecules on Ru, Rh and Ir, derived from measurements, the mean absolute error was 0.33 eV (29% of the mean size) in rev-vdW-DF2, 0.49 (43%) in r²SCAN+rVV10, 0.33 (29%) in optB88-vdW and 0.29 (25%) in RPBE. In rev-vdW-DF2, all of them were too strong. RPBE's error is mostly that of NH₃ and two alkanes, which it binds too weakly or not at all. In rev-vdW-DF2, 7 differences between them of over 0.2 eV (0.61 on average) were 25% off, and 100% had the right sign. So rev-vdW-DF2 missed our pass mark (0.2 eV and 25%, with differences under 50% off and 85% right in sign). Trends between faces are barely tested. No measured case had a halogen, a precursor or a large ligand, or was on Mo or a compound.", "In all 26 whole reactions that were checked against tabulated enthalpies (of metal halides, carbonyls and RuO₄), all four methods put the way from the gaseous precursor to the film too far uphill, by a mean 1.6 to 1.9 eV a molecule (47% to 57% of the mean size). Their spread doesn't show this error, and how it's shared among the steps is unknown.", "That check is of clean faces. Among spectators only two values were checked, water's binding among O on Ru and CO's barrier to burning among O on Rh (with 0.44 of a layer, against the measured 0.5), and the mean absolute error was 0.18 eV (20% of the mean size) in rev-vdW-DF2, 0.33 (37%) in r²SCAN+rVV10, 0.18 (21%) in optB88-vdW and 0.27 (30%) in RPBE. These are too few for a pass.", "A lower arrangement may exist. A fragment that is no step's reactant has seldom had such a start.", "Of 161 random states and tops on covered faces, a search twice as long from another seed found one lower by over 0.1 eV for 29 (18%), by 1.12 eV at most, and only a higher one for 25. It found one for 1 of the 2 that had none.", "In 14 random cases with no spin in the narrower cells, VASP's r²SCAN+rVV10 gave the saddles' heights over their two ends within 0.008 eV of this program's on average (1.0% of their mean size), and 0.04 eV at worst."], "search": "The learned potential PET-MAD relaxed 56 starts, and then 32 changes to the lowest. The starts brought the free molecule down onto the layer or into a hole in it, or took its poses from the clean face, so a lower form may lie behind a barrier. Another learned potential relaxed the lowest again. DFT relaxed 5 of the proposed structures.", "reaction": "NiCp2(g) → NiCp2*", "its_energy_eV": {"covered": {"rev-vdW-DF2": -1.55, "r²SCAN+rVV10": -1.37, "optB88-vdW": -1.55, "RPBE": -0.24, "range": "1.31 eV, 111% of their mean size (0.18 eV without RPBE)", "signs": "agree"}, "clean": {"rev-vdW-DF2": -1.91, "r²SCAN+rVV10": -1.77, "optB88-vdW": -1.91, "RPBE": -0.67}}, "rise_from_the_clean_face_eV": {"rev-vdW-DF2": 0.36, "r²SCAN+rVV10": 0.4, "optB88-vdW": 0.35, "RPBE": 0.43, "range": "0.08 eV, 21% of their mean size (0.05 eV without RPBE)", "signs": "agree"}, "in_rev-vdW-DF2": {"bonded": "C to 1 Si (×2)", "bonded_on_the_clean_face": "C to 1 Si (×2)", "bonds_to_the_slab_Å": {"C16–Si(s)": [2.01], "C18–Si(s)": [1.96]}, "own_bonds_Å": {"Ni1–C2": 2.08, "Ni1–C4": 2.13, "C2–C4": 1.44, "Ni1–C6": 2.15, "C4–C6": 1.42, "Ni1–C8": 2.09, "C6–C8": 1.43, "Ni1–C10": 2.1, "C2–C10": 1.42, "C8–C10": 1.43, "Ni1–C12": 1.92, "Ni1–C14": 2.01, "C12–C14": 1.44, "C14–C16": 1.51, "C16–C18": 1.56, "Ni1–C20": 2.01, "C12–C20": 1.43, "C18–C20": 1.51}, "bader_charge_e": -0.96, "bader_charges_e": {"Ni1": 0.57, "C2": -0.12, "C4": -0.11, "C6": -0.09, "C8": -0.12, "C10": -0.11, "C12": -0.12, "C14": -0.11, "C16": -0.51, "C18": -0.56, "C20": -0.11}, "work_function_eV": {"the_layer_alone": 4.91, "with_it": 4.44}, "to_the_nearest_spectators_Å": ["H15–H(l) 2.92", "H15–H(l) 3.44", "H21–H(l) 4.77"], "structure_Å": "Ni1 0.00 0.00 4.08; C2 0.34 -1.24 5.71; H3 0.85 -2.20 5.66; C4 0.98 0.03 5.97; H5 2.04 0.19 6.12; C6 -0.02 1.03 5.97; H7 0.13 2.10 6.11; C8 -1.28 0.39 5.68; H9 -2.24 0.89 5.60; C10 -1.05 -1.02 5.57; H11 -1.81 -1.78 5.40; C12 0.60 0.77 2.43; H13 1.19 1.68 2.48; C14 -0.83 0.64 2.37; H15 -1.51 1.50 2.39; C16 -1.22 -0.66 1.71; H17 -2.07 -1.15 2.21; C18 0.08 -1.51 1.79; H19 -0.08 -2.45 2.34; C20 1.06 -0.59 2.48; H21 2.11 -0.86 2.60; Si(s) -1.95 -0.32 -0.13; Si(s) 0.67 -2.04 0.01; H(l) -0.79 4.17 1.47; H(l) -3.99 3.58 1.21; H(l) 6.27 1.17 1.45"}, "run_times": ["a search for a fragment's layers with the learned potential PET-MAD (157 atoms): 5,716 s on 16 vCPUs (Intel Xeon).", "anneals by molecular dynamics, and relaxations with a learned potential, and not DFT (124 atoms): 100 s on one shared H100.", "relaxations with a learned potential, and not DFT, 2 runs (124 to 145 atoms): 1 to 2 s each on one shared H100.", "rev-vdW-DF2 relaxation of a slab in our DFT code, 9 runs (124 to 145 atoms): 77 to 1,614 s each on 16 vCPUs (AMD EPYC, Intel Xeon).", "rev-vdW-DF2 single point on a slab in our DFT code, with a search for lower electronic states, 3 runs (124 atoms): 57 to 465 s each on 16 vCPUs (AMD EPYC, Intel Xeon).", "a search for a fragment's poses with the learned potential PET-MAD (141 atoms): 1,757 s on 16 vCPUs (AMD EPYC).", "a search for a fragment's poses among spectators with the learned potential PET-MAD (145 atoms): 348 s on 16 vCPUs (Intel Xeon).", "r²SCAN+rVV10 single point on a slab in our DFT code, with a search for lower electronic states, 2 runs (124 to 145 atoms): 301 to 711 s each on 16 vCPUs (Intel Xeon).", "optB88-vdW single point on a slab in our DFT code, with a search for lower electronic states, 2 runs (124 to 145 atoms): 85 to 120 s each on 16 vCPUs (AMD EPYC, Intel Xeon).", "RPBE single point on a slab in our DFT code, with a search for lower electronic states, 2 runs (124 to 145 atoms): 85 to 105 s each on 16 vCPUs (AMD EPYC, Intel Xeon).", "a run of our DFT code that needed more memory (145 atoms): 1,840 s on 16 vCPUs (Intel Xeon).", "rev-vdW-DF2 single point on a slab in our DFT code, with a search for lower electronic states (145 atoms): 329 s on 32 vCPUs (AMD EPYC).", "rev-vdW-DF2 force constants of an adsorbate by finite differences in our DFT code, 4 runs (145 atoms): 849 to 2,296 s each on 16 vCPUs (AMD EPYC, Intel Xeon)."]}